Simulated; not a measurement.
{"formula": "BaAl(BO3)F2", "space_group": "P-62c", "property": "point defect", "of": {"defect": "interstitial H"}, "method": {"name": "HSE06 supercell at one k-point, with the atoms held where r²SCAN left them after a search in PBEsol, and corrected for its size", "program": "VASP 6.6.1, with our DFT code for the band gap and the permittivities, and pydefect 0.10.1 for the correction", "known_error": "Hydrogen's levels were 0.09 eV from measured ones on average in eight semiconductors, though in wide gaps it came out deep where a shallow state is also seen."}, "notes": ["Charges from +1 to −1 were calculated, in a supercell of 64 atoms whose images lie 9.8 Å apart. There, at one mean-value k-point, away from Γ, VASP relaxed eleven defect structures with PBEsol, and then, with r²SCAN, the best at each charge that the defect held. A relaxation stops, often at its first step in the second functional, once it is predicted to gain under 4 meV more in the first or 8 meV in the second, and that gain is counted. One that runs out of steps may have up to 50 meV left. The size correction (after Kumagai and Oba) uses a static permittivity of 8.7 to 9.3 by axis.", "Only its likeliest places were calculated, so a lower one may have been missed. Only the nearest neighbours are listed, so longer bonds may be left out.", "The remaining notes are on the crystal's structure and ground state.", "The gap in r²SCAN is typically 20 to 30% too narrow, by our tests."], "caution": "Some of these results are doubtful; see the notes after them.", "structure": {"cell": {"a": 4.887, "c": 9.373}, "sites": [["Ba", "2a", 0, 0, 0], ["Al", "2c", "1/3", "2/3", 0.25], ["B", "2d", "2/3", "1/3", 0.25], ["O", "6h", 0.3829, 0.0555, 0.25], ["F", "4f", "1/3", "2/3", 0.0538]], "relaxed_in": "r²SCAN", "starting_structure": "a measured one from the Crystallography Open Database"}, "values": {"host_band_gap_eV": 8.3, "stable_charges": [1, -1], "transition_levels": [{"charges": "+1/-1", "above_valence_band_eV": 4.9, "below_conduction_band_eV": 3.4}]}, "ground_state": {"method": "r²SCAN", "program": "our DFT code", "energy_above_hull_meV_per_atom": 0, "magnetic_order": "none"}, "notes_on_the_results": {"notes": ["VASP then ran HSE06 on three of the defect's structures and on the perfect cell, with the atoms held. Those are the states that were stable in r²SCAN or might become so, and the hybrid hasn't tested any other charge. The valence-band top is the perfect cell's highest level, moved by r²SCAN's step from its k-point to the true top, and the gap of 8.3 eV is HSE06's by our DFT code.", "As the Fermi level rises through the gap, the defect's charge goes from +1 to −1. (+1/−1) lies 4.90 eV above the valence-band top and 3.40 eV below the conduction-band bottom. It takes more than one electron at once (negative U), and there the charge 0 lies 1.30 eV higher.", "Counting from the valence-band top, the study from r²SCAN's energies, in the same gap, has (+1/−1) at 4.85 eV.", "At a charge of +1, it has 1 O at 0.99 Å. At a charge of −1, it has 1 B at 1.21 Å.", "HSE06 often makes so wide a gap too narrow, by a few tenths of an eV or, in the widest, by over 2 eV, so levels may lie further from one edge or both than is given, and one just inside the true gap may be missed.", "The remaining notes are on the crystal's structure and ground state.", "The crystal's relaxation began in space group P-6 with 16 atoms in the primitive cell, and ended within 0.03 Å of the higher symmetry of space group P-62c."]}, "run_times": {"this_property": ["Our DFT code, r²SCAN single point (16 atoms, 75 k-points): 14 s on 4 vCPUs (AMD EPYC).", "Our DFT code, HSE06 single point with band energies (16 atoms, 32 k-points, bands at 2 k-points): 30 s on 16 vCPUs (AMD EPYC).", "Our DFT code, r²SCAN single point with band energies (16 atoms, 108 k-points, bands at 4 k-points): 13 s on 4 vCPUs (AMD EPYC).", "Our DFT code, r²SCAN DFPT Γ-point phonons, permittivity and Born charges with their ground state (16 atoms, 75 k-points, further k-points of its own for the field's response): 26 s on 16 vCPUs (AMD EPYC).", "pydefect, finite-size charge corrections, 15 runs: 2 to 4 s each on 4 vCPUs (AMD EPYC), summing to 43 s.", "Its runs, timed or not, include those on the perfect crystal, and the semilocal search for the defect's structures."]}}